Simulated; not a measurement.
{"formula": "MgCdTeSe", "space_group": "R3m", "property": "point defect", "of": {"defect": "F on Se's site"}, "method": {"name": "HSE06 supercell at one k-point, with the atoms held where r²SCAN+rVV10 left them after a search in PBEsol, and corrected for its size", "program": "VASP 6.6.1, with our DFT code for the band gap and the permittivities, and pydefect 0.10.1 for the correction"}, "notes": ["Charges from +1 to −1 were calculated, in a supercell of 48 atoms whose images lie 11.7 Å apart. There, at one mean-value k-point, away from Γ, VASP relaxed 14 defect structures with PBEsol, and then, with r²SCAN+rVV10, the best at each charge that the defect held. A relaxation stops, often at its first step in the second functional, once it is predicted to gain under 4 meV more in the first or 8 meV in the second, and that gain is counted. One that runs out of steps may have up to 50 meV left. The size correction (after Kumagai and Oba) uses a static permittivity of 8.5.", "Only the nearest neighbours are listed, so longer bonds may be left out.", "The remaining notes are on the crystal's structure and ground state.", "The gap in r²SCAN+rVV10 is typically 20 to 30% too narrow, by our tests.", "With spin–orbit coupling a gap in r²SCAN+rVV10 is usually too narrow, so it needn't be nearer the real one than the gap without."], "structure": {"cell": {"a": 4.409, "c": 21.656}, "sites": [["Mg", "3a", 0, 0, 0], ["Cd", "3a", 0, 0, 0.4864], ["Te", "3a", 0, 0, 0.8709], ["Se", "3a", 0, 0, 0.364]], "relaxed_in": "r²SCAN+rVV10", "starting_structure": "a calculated one from the Alexandria database"}, "values": {"host_band_gap_eV": 1.83, "stable_charges": [1, -1], "transition_levels": [{"charges": "+1/-1", "above_valence_band_eV": 1.25, "below_conduction_band_eV": 0.58}]}, "ground_state": {"method": "r²SCAN+rVV10", "program": "our DFT code", "energy_above_hull_meV_per_atom": 72, "magnetic_order": "none"}, "notes_on_the_results": {"notes": ["VASP then ran HSE06 on three of the defect's structures and on the perfect cell, with the atoms held. Those are the states that were stable in r²SCAN or might become so, and the hybrid hasn't tested any other charge. The valence-band top is the perfect cell's highest level, moved by r²SCAN's step from its k-point to the true top, and the gap of 1.8 eV is HSE06's by our DFT code. These values leave out spin–orbit coupling, which narrows the ground state's gap by 0.26 eV.", "As the Fermi level rises through the gap, the defect's charge goes from +1 to −1. (+1/−1) lies 1.25 eV above the valence-band top and 0.58 eV below the conduction-band bottom. It takes more than one electron at once (negative U), and there the charge 0 lies 0.30 eV higher.", "Counting from the valence-band top, the study from r²SCAN+rVV10's energies, in the same gap, has (+1/−1) at 1.06 eV.", "At a charge of +1, it has 2 Mg at 1.93 Å, where Se had 3 Mg at 2.63 Å and 1 Cd at 2.65 Å (of which 1 Mg is now 4.42 Å away and 1 Cd is now 4.00 Å away), and lies 1.0 Å off the site, and one Mg atom has moved 0.9 Å away from the defect's site. At a charge of −1, it has 2 Mg at 1.92 Å, where Se had 3 Mg at 2.63 Å and 1 Cd at 2.65 Å (of which 1 Mg is now 3.95 Å away and 1 Cd is now 3.09 Å away), and lies 1.5 Å off the site, and one Cd atom has moved 1.1 Å towards the defect's site."], "on_the_method": {"known_error": "Twenty donors' levels were 0.13 eV from measured ones on average, but the eight deeper than 0.1 eV were 0.3 off and the worst 1.2."}}, "run_times": {"this_property": ["Our DFT code, r²SCAN single point, 2 runs (4 atoms): 7 s (108 k-points) and 10 s (338 k-points) on 4 vCPUs (AMD EPYC).", "Our DFT code, r²SCAN single point with band energies, 2 runs (4 atoms, 108 k-points): 6 s (bands at 3 k-points) and 11 s (bands at 68 k-points) on 4 vCPUs (AMD EPYC).", "Our DFT code, HSE06 single point (4 atoms, 108 k-points): 18 s on 16 vCPUs (AMD EPYC).", "Our DFT code, r²SCAN single point with band energies (4 atoms, 196 k-points, bands at 4 k-points): 11 s on 4 vCPUs (Intel Xeon Platinum 8124M).", "Our DFT code, r²SCAN DFPT Γ-point phonons, permittivity and Born charges with their ground state (4 atoms, 108 k-points, 256-point k-mesh for the density and further k-points of its own for the field's response): 78 s on 4 vCPUs (Intel Xeon 6975P-C).", "pydefect, finite-size charge corrections, 14 runs: 2 to 4 s each on 4 vCPUs, summing to 33 s.", "Its runs, timed or not, include those on the perfect crystal, and the semilocal search for the defect's structures."]}}